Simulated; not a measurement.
{"formula": "Ce6Os2Pb", "space_group": "C2/m", "property": "Mössbauer parameters", "of": {"nucleus": "189Os"}, "method": {"name": "r²SCAN", "program": "dft", "known_error": "These runs use the DFT code's usual PAW data, as the ground state did."}, "notes": ["The parameters are for atoms at rest. Velocities are for the γ ray of 36.2 keV. The coupling is eQVzz, for the ground level's tabulated quadrupole moment Q of +860 mb (Stone, IAEA, INDC(NDS)-0833, 2021).", "The hyperfine field rests on the calculated magnetic order, leaves out its orbital and dipolar parts, which can be as large, and isn't given as a value. It has hardly been tested at this nucleus, and may be several times off.", "The isomer shift is against a source of ¹⁸⁹Ir, from the density at the nucleus by a straight line that is fitted to the measured shifts of 5 sites. So few sites, none of them in an alloy, make the known error itself unsure, and three of them are complex ions, which we calculated in salts of our own choice. We haven't compared this nucleus's calculated couplings with measured ones.", "Spin–orbit coupling is left out, which can move the gradients at and beside Ce, Os and Pb. In our tests it moved some heavy elements' by next to nothing, and Bi's in Bi₂Se₃ by over half.", "The gradients are those of the magnetic state, whose order, uneven filling of the orbitals or slight distortion can give a site a gradient or an asymmetry that the structure's symmetry forbids.", "The remaining notes are on the crystal's structure and ground state.", "r²SCAN leaves the 4f electron of trivalent Ce at the Fermi level, which can make an insulator a metal. A partly filled 4f shell has several states in r²SCAN, and a calculation can end in one that is up to 0.1 eV per atom above the lowest.", "r²SCAN can give a metal moments that are too large, or that the real one lacks, and can choose the wrong order."], "caution": "The crystal's structure or ground state is in some doubt; see the notes after the results.", "structure": {"cell": {"a": 10.565, "b": 4.919, "c": 9.006, "beta": 93.94}, "sites": [["Ce", "4i", 0.0625, 0, 0.3714], ["Ce", "4i", 0.2964, 0, 0.8854], ["Ce", "4i", 0.3971, 0, 0.3322], ["Os", "4i", 0.2655, 0, 0.6134], ["Pb", "2a", 0, 0, 0]], "relaxed_in": "r²SCAN", "starting_structure": "a calculated one from the Alexandria database"}, "values": {"sites": {"Os": {"isomer_shift_mm_per_s": -1.93, "quadrupole_coupling_mm_per_s": 31.03, "Vzz_1e21_V_per_m2": 43.6, "asymmetry": 0.08, "Vzz_axis": "towards a neighbouring Ce", "contact_hyperfine_field_T": null}}}, "ground_state": {"method": "r²SCAN", "program": "dft", "energy_above_hull_meV_per_atom": 20, "magnetic_order": "ferromagnetic", "kind_of_order_is_decided_in_this_method": false}, "notes_on_the_results": {"notes": ["At Os the calculation gives a contact hyperfine field of −29.7 T, counted as positive along the crystal's net spin moment.", "By Löwdin's projections in the DFT code, Os's d orbitals hold 6.95 electrons, and dxy + dx²−y² − (dxz + dyz)/2 − dz² is +0.09, with z along the axis of Vzz. These counts move charge from anions to cations, so they compare only between sites with like neighbours, and to about 0.03 electron. A positive imbalance makes Vzz more positive, but uneven p orbitals, which aren't counted, often outweigh it.", "The remaining notes are on the crystal's structure and ground state.", "The magnetic order is undecided, since the lowest states are too close to rank with confidence."]}, "run_times": {"this_property": ["r²SCAN single point with electric field gradients, 3 runs (9 atoms, 1,920 k-points, spin-polarised): 4.2 to 13 min each on 16 vCPUs (Intel Xeon), summing to 23 min.", "r²SCAN single point with electric field gradients on a coarser k-mesh as a check, 3 runs (9 atoms, 784 k-points, spin-polarised): 2.6 to 4.8 min each on 16 vCPUs (Intel Xeon), summing to 11 min.", "r²SCAN single point (9 atoms, 480 k-points, spin-polarised): 5.2 min on 16 vCPUs (Intel Xeon).", "Together these used 10 vCPU-hours."]}}